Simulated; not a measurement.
{"material": "amorphous Si₀.₉Al₀.₁O₁.₉₅ on monolayer WS₂", "family": "amorphous insulators on monolayer channels", "design": {"channel": "WS2", "host": "Si", "guest": "Al", "share": 0.1, "nitrogen": 0}, "what": "one cell of amorphous Si₀.₉Al₀.₁O₁.₉₅", "formula": "Al4O78Si36", "method": "Quenched from the melt with the learned potential PET-MAD, which also gave the vibrations, and relaxed with its cell in r²SCAN (our DFT code). The gap with vibrations is from one snapshot, so its difference from the gap at rest is noisy. A gap is at Γ. It passes over one filled level for every 20 anions, and up to as many empty ones that are spread over fewer than ten atoms. The optical permittivity is from r²SCAN in VASP.", "check_against_measurements": {"summary": "This method failed its check, against 20 barriers for holes by photoemission on MoS₂ and WS₂ of one or more layers. A change of insulator was 1.31 eV off (root mean square), where 0.5 was allowed and predicting no change gives 1.28. The values were 1.0 eV off, and the worst, one each of TiO₂ and ZnO, 2.5 eV. Three changes of channel on silica were 0.95 eV off, against 0.57. Six conduction edges by internal photoemission were from 0.4 eV too low to 1.4 eV too high. These figures are from before hydrogen was tethered to the anions in the melt. The channel's gap, which the barrier for electrons subtracts, is unchecked, as are the density, the permittivity and the bonds.", "properties": {}}, "caveats": ["By our own rule, a cell is partly crystallised if its cations' strongest Bragg peak is over half a perfect crystal's. Glassy ones have 0.15 to 0.4 of it, and some lie between.", "The hybrid's gaps of these glasses can miss those of real films by about 2 eV either way. Silica's is 9.9 eV against a measured 8.9 (Afanas'ev and Stesmans, 2000)."], "quench_ps": 13.8, "partly_crystallised": false, "density_g_cm3": 2.317, "optical_permittivity_zz": 2.212, "gap_ev": {"r2scan": 5.45, "hse06": 6.563, "dielectric_dependent_pbe0": 9.453, "dielectric_dependent_pbe0_with_vibrations": 8.879}, "cations": {"Al": {"anions_around": 4.0, "median_bond_angstrom": 1.753}, "Si": {"anions_around": 4.0, "median_bond_angstrom": 1.62}}, "largest_force_left_ev_angstrom": 0.035, "structure_from_learned_potential": {"lattice_angstrom": [[11.946, 0.0, 0.0], [0.0, 11.946, 0.0], [0.0, 0.0, 11.946]], "sites_fractional": [["O", 0.6511, 0.8832, 0.3936], ["Si", 0.0747, 0.7574, 0.6676], ["O", 0.3919, 0.0413, 0.9836], ["O", 0.7532, 0.3634, 0.224], ["Si", 0.5145, 0.554, 0.4132], ["O", 0.9993, 0.4681, 0.6948], ["Si", 0.679, 0.5467, 0.7795], ["O", 0.6062, 0.7517, 0.1795], ["O", 0.7167, 0.653, 0.8689], ["Al", 0.8293, 0.6134, 0.9792], ["O", 0.169, 0.9734, 0.0773], ["O", 0.1979, 0.1534, 0.901], ["O", 0.3556, 0.6169, 0.6825], ["O", 0.1788, 0.7725, 0.7594], ["O", 0.1498, 0.6598, 0.6017], ["O", 0.919, 0.2181, 0.3301], ["O", 0.0895, 0.8129, 0.1959], ["O", 0.8088, 0.3836, 0.4303], ["Si", 0.6253, 0.9272, 0.6763], ["Si", 0.0569, 0.0147, 0.6232], ["O", 0.1234, 0.1783, 0.3189], ["O", 0.4379, 0.795, 0.0575], ["O", 0.5713, 0.5807, 0.7071], ["O", 0.3757, 0.5642, 0.1238], ["O", 0.5478, 0.2298, 0.7023], ["Si", 0.5985, 0.1399, 0.7881], ["Si", 0.503, 0.1058, 0.0184], ["O", 0.8139, 0.2951, 0.0154], ["Si", 0.6205, 0.7838, 0.4881], ["Al", 0.5712, 0.0011, 0.3374], ["O", 0.5463, 0.6847, 0.4356], ["Si", 0.3389, 0.4458, 0.0646], ["O", 0.1184, 0.2805, 0.721], ["Al", 0.8049, 0.8455, 0.4119], ["Si", 0.7453, 0.4482, 0.3292], ["O", 0.4015, 0.5429, 0.3397], ["O", 0.1886, 0.9688, 0.3136], ["Si", 0.8769, 0.6615, 0.2358], ["O", 0.9206, 0.0637, 0.6682], ["Si", 0.8916, 0.1858, 0.0319], ["O", 0.7568, 0.9115, 0.1734], ["O", 0.1389, 0.6701, 0.0296], ["O", 0.7117, 0.002, 0.605], ["Si", 0.5535, 0.4621, 0.9694], ["O", 0.614, 0.3922, 0.0659], ["Si", 0.651, 0.7786, 0.8668], ["O", 0.2829, 0.105, 0.463], ["Si", 0.1125, 0.685, 0.1634], ["O", 0.4177, 0.2609, 0.5324], ["Si", 0.7083, 0.0382, 0.1496], ["Si", 0.342, 0.6172, 0.2442], ["O", 0.0037, 0.0238, 0.2238], ["O", 0.1759, 0.5691, 0.814], ["O", 0.5405, 0.5973, 0.989], ["O", 0.4271, 0.416, 0.9646], ["Si", 0.424, 0.274, 0.6664], ["Si", 0.48, 0.8127, 0.1858], ["O", 0.7979, 0.5031, 0.0585], ["O", 0.7952, 0.5318, 0.7146], ["O", 0.4795, 0.5015, 0.531], ["O", 0.7487, 0.7523, 0.5137], ["O", 0.8112, 0.178, 0.5149], ["Si", 0.3677, 0.2289, 0.185], ["O", 0.1429, 0.0648, 0.7108], ["O", 0.9873, 0.3084, 0.5357], ["O", 0.3937, 0.7403, 0.2594], ["O", 0.5566, 0.8451, 0.5929], ["O", 0.9309, 0.5845, 0.8827], ["O", 0.3234, 0.2046, 0.7249], ["O", 0.3362, 0.3598, 0.1645], ["Si", 0.1979, 0.178, 0.7706], ["Si", 0.8237, 0.0505, 0.5529], ["Si", 0.8689, 0.1572, 0.7816], ["O", 0.8143, 0.0953, 0.0914], ["O", 0.2657, 0.1591, 0.1386], ["O", 0.3322, 0.6559, 0.9206], ["O", 0.6964, 0.8257, 0.9832], ["O", 0.6694, 0.0846, 0.2681], ["O", 0.6965, 0.8481, 0.7626], ["Si", 0.9254, 0.5684, 0.7486], ["Si", 0.4036, 0.1638, 0.4376], ["O", 0.5573, 0.1721, 0.9108], ["Si", 0.2292, 0.6489, 0.7156], ["Si", 0.7129, 0.8015, 0.115], ["O", 0.2068, 0.627, 0.243], ["O", 0.9959, 0.619, 0.1903], ["O", 0.2218, 0.4719, 0.0022], ["O", 0.4182, 0.4049, 0.7083], ["O", 0.5181, 0.7629, 0.8606], ["O", 0.0779, 0.0558, 0.4975], ["O", 0.608, 0.0276, 0.0588], ["O", 0.8999, 0.2774, 0.7334], ["O", 0.9243, 0.1401, 0.9042], ["O", 0.6362, 0.4471, 0.8602], ["O", 0.3954, 0.2223, 0.3167], ["Si", 0.8855, 0.273, 0.4496], ["Si", 0.1711, 0.0758, 0.396], ["Al", 0.2528, 0.0785, 0.0178], ["Si", 0.4537, 0.5256, 0.6592], ["O", 0.5556, 0.015, 0.751], ["O", 0.9938, 0.2125, 0.1189], ["O", 0.4812, 0.1974, 0.1162], ["O", 0.4877, 0.9341, 0.2373], ["O", 0.6189, 0.4843, 0.362], ["O", 0.9596, 0.6914, 0.6987], ["O", 0.871, 0.9642, 0.4644], ["Si", 0.1167, 0.9465, 0.197], ["Si", 0.0095, 0.159, 0.2457], ["O", 0.8158, 0.7057, 0.1087], ["O", 0.7368, 0.1381, 0.7833], ["Si", 0.4516, 0.6998, 0.9637], ["Si", 0.7469, 0.3852, 0.091], ["Si", 0.2116, 0.5939, 0.9435], ["Si", 0.006, 0.3353, 0.6691], ["O", 0.0422, 0.8803, 0.6229], ["O", 0.8093, 0.5629, 0.2951], ["O", 0.5015, 0.0724, 0.4412], ["O", 0.874, 0.7705, 0.3104]]}, "structure_after_r2scan": {"lattice_angstrom": [[11.898, 0.209, 0.017], [0.209, 12.076, -0.285], [0.017, -0.285, 11.819]], "sites_fractional": [["O", 0.6449, 0.8816, 0.3943], ["Si", 0.0692, 0.7554, 0.6644], ["O", 0.3945, 0.0451, 0.9844], ["O", 0.7685, 0.3659, 0.2194], ["Si", 0.5171, 0.5556, 0.414], ["O", 0.0004, 0.4641, 0.6897], ["Si", 0.6808, 0.5429, 0.7764], ["O", 0.6088, 0.7578, 0.1771], ["O", 0.7166, 0.6502, 0.8673], ["Al", 0.8324, 0.6099, 0.9764], ["O", 0.1739, 0.9743, 0.0738], ["O", 0.1937, 0.1518, 0.9043], ["O", 0.3557, 0.6196, 0.6727], ["O", 0.1708, 0.7678, 0.7601], ["O", 0.1478, 0.6586, 0.593], ["O", 0.9072, 0.2078, 0.3327], ["O", 0.0877, 0.8149, 0.1852], ["O", 0.8047, 0.3833, 0.4336], ["Si", 0.6264, 0.9303, 0.6819], ["Si", 0.0563, 0.0111, 0.623], ["O", 0.1156, 0.1731, 0.324], ["O", 0.4324, 0.7938, 0.0583], ["O", 0.5689, 0.576, 0.7097], ["O", 0.3816, 0.5631, 0.1233], ["O", 0.5422, 0.2325, 0.7124], ["Si", 0.5975, 0.1458, 0.7965], ["Si", 0.5044, 0.1067, 0.0243], ["O", 0.8141, 0.2881, 0.009], ["Si", 0.6177, 0.7869, 0.49], ["Al", 0.5686, 0.0019, 0.3388], ["O", 0.5459, 0.6842, 0.4447], ["Si", 0.3459, 0.4452, 0.0617], ["O", 0.1141, 0.2753, 0.7242], ["Al", 0.8007, 0.8464, 0.4138], ["Si", 0.7529, 0.4503, 0.3285], ["O", 0.4022, 0.55, 0.3418], ["O", 0.191, 0.9665, 0.308], ["Si", 0.88, 0.6573, 0.2358], ["O", 0.9195, 0.0678, 0.6669], ["Si", 0.8909, 0.1792, 0.0324], ["O", 0.7638, 0.9118, 0.1725], ["O", 0.1409, 0.6659, 0.0229], ["O", 0.7122, 0.0015, 0.6114], ["Si", 0.5607, 0.4637, 0.967], ["O", 0.6239, 0.406, 0.0687], ["Si", 0.6522, 0.7772, 0.8655], ["O", 0.2782, 0.1065, 0.4641], ["Si", 0.1144, 0.686, 0.158], ["O", 0.4067, 0.2635, 0.5409], ["Si", 0.7107, 0.037, 0.1522], ["Si", 0.3466, 0.6227, 0.2445], ["O", 0.0018, 0.0202, 0.2197], ["O", 0.182, 0.5646, 0.8031], ["O", 0.5421, 0.5981, 0.9846], ["O", 0.4385, 0.4114, 0.9628], ["Si", 0.4179, 0.2776, 0.6757], ["Si", 0.4793, 0.8151, 0.186], ["O", 0.8158, 0.4972, 0.0505], ["O", 0.7957, 0.5311, 0.7055], ["O", 0.4875, 0.4946, 0.5272], ["O", 0.7478, 0.7579, 0.5151], ["O", 0.7991, 0.1791, 0.5199], ["Si", 0.362, 0.2348, 0.1899], ["O", 0.1454, 0.0626, 0.7084], ["O", 0.9794, 0.2956, 0.5392], ["O", 0.4009, 0.7422, 0.2623], ["O", 0.5531, 0.8537, 0.596], ["O", 0.9338, 0.5895, 0.8756], ["O", 0.3214, 0.2092, 0.7353], ["O", 0.336, 0.3638, 0.1614], ["Si", 0.1958, 0.1759, 0.774], ["Si", 0.8183, 0.0531, 0.5546], ["Si", 0.8679, 0.161, 0.7842], ["O", 0.8121, 0.0959, 0.0929], ["O", 0.2613, 0.1663, 0.1404], ["O", 0.3358, 0.652, 0.9146], ["O", 0.7006, 0.8247, 0.9828], ["O", 0.6686, 0.0809, 0.2744], ["O", 0.6958, 0.8463, 0.7636], ["Si", 0.9251, 0.5694, 0.7402], ["Si", 0.3947, 0.1687, 0.4406], ["O", 0.5592, 0.1772, 0.9234], ["Si", 0.2269, 0.6471, 0.7078], ["Si", 0.7169, 0.8024, 0.1149], ["O", 0.2111, 0.6371, 0.2407], ["O", 0.0017, 0.6195, 0.1869], ["O", 0.2318, 0.4708, 0.9925], ["O", 0.4139, 0.411, 0.7104], ["O", 0.519, 0.7631, 0.8604], ["O", 0.0765, 0.0454, 0.4961], ["O", 0.6094, 0.0254, 0.0611], ["O", 0.8977, 0.2807, 0.7435], ["O", 0.9262, 0.1307, 0.9027], ["O", 0.646, 0.4449, 0.8569], ["O", 0.381, 0.2324, 0.3246], ["Si", 0.8748, 0.2677, 0.4538], ["Si", 0.1681, 0.072, 0.3963], ["Al", 0.2526, 0.08, 0.0189], ["Si", 0.4537, 0.5233, 0.6562], ["O", 0.5576, 0.0209, 0.7608], ["O", 0.9911, 0.2071, 0.1221], ["O", 0.4806, 0.1962, 0.1289], ["O", 0.4825, 0.9378, 0.2376], ["O", 0.6238, 0.4907, 0.353], ["O", 0.9557, 0.6892, 0.6903], ["O", 0.8661, 0.9657, 0.4617], ["Si", 0.1181, 0.9449, 0.1905], ["Si", 0.0037, 0.1536, 0.2473], ["O", 0.8157, 0.6997, 0.1092], ["O", 0.7355, 0.1465, 0.7861], ["Si", 0.4522, 0.6998, 0.9593], ["Si", 0.7576, 0.3883, 0.0866], ["Si", 0.2176, 0.5893, 0.9345], ["Si", 0.0016, 0.3307, 0.6724], ["O", 0.0376, 0.8791, 0.6254], ["O", 0.8205, 0.5601, 0.298], ["O", 0.4971, 0.08, 0.4417], ["O", 0.8723, 0.7682, 0.3113]]}, "run_times": ["r²SCAN and HSE06 on the channel in our DFT code, 2 runs (3 to 12 atoms): 22 to 28 s each on 16 vCPUs (AMD EPYC, Intel Xeon).", "melt, quench and vibrations of the glass with PET-MAD, 6 runs (118 atoms): 2,426 to 2,746 s each on 4 vCPUs (AMD EPYC).", "r²SCAN relaxation of the glass in our DFT code, 6 runs (118 atoms): 82 to 181 s each on 16 vCPUs (AMD EPYC, Intel Xeon).", "levels of the glass in our DFT code, once with HSE06 and twice with dielectric-dependent PBE0, 6 runs (118 atoms): 219 to 574 s each on 16 vCPUs (AMD EPYC, Intel Xeon).", "melt and quench of the film with PET-MAD, 16 runs (139 atoms): 1,039 to 2,662 s each on 4 vCPUs (AMD EPYC, Intel Xeon).", "relaxation of the sheet on the film with PET-MAD and D3, 16 runs (175 atoms): 372 to 1,192 s each on 4 vCPUs (AMD EPYC).", "r²SCAN+rVV10 relaxation of the stack in our DFT code, 16 runs (175 atoms): 63 to 124 s each on 16 vCPUs (AMD EPYC, Intel Xeon)."]}